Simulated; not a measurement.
{"formula": "Cs3K2ScF9", "space_group": "P-3m1", "property": "relaxed structure and formation energy", "method": {"name": "r²SCAN", "program": "dft", "known_error": "On oxides and halides in our tests, it missed measured formation enthalpies by 0.07 eV per atom and volumes by 1% on average. Its competing phases and elements may have used any of our builds. Put on one zero, their energies agreed within 0.13 meV per atom in nine of ten, but about one magnetic run in fifty ended in another state."}, "notes": ["The hull is built from a list of measured and predicted phases of these elements, in the same method. Most of those were relaxed by a learned potential and then loosely by DFT, which in a few left the potential's cell as it was.", "In our tests the cohesive energies of 22 transition metals missed by 0.4 eV per atom on average, and a compound carries its elements' errors in proportion.", "The states at the Fermi level are averaged over about 0.1 eV.", "A label such as Cs1 counts that element's sites, in the structure's order.", "The formation energy is relative to bcc Cs, bcc K, hcp Sc (ferromagnetic in r²SCAN, unlike the real metal; the moments lower that metal by about 40 meV per Sc atom) and F₂ molecules.", "Our list of phases has no other structure of this formula, so none was compared.", "r²SCAN can give a metal moments that are too large, or that the real one lacks, and can choose the wrong order."], "caution": "Some of these results are doubtful; see the notes after them.", "values": {"formation_energy_eV_per_atom": -3.136, "energy_above_hull_meV_per_atom": 61, "cohesive_energy_eV_per_atom": 4.18, "band_gap_eV": 0.0, "states_at_fermi_level_per_eV_per_atom": 0.43, "unenhanced_sommerfeld_coefficient_mJ_per_K2_per_mol_of_atoms": 1.02, "density_g_per_cm3": 3.71, "volume_Å3_per_atom": 20.68, "magnetic_order": "ferromagnetic", "kind_of_order_is_decided_in_this_method": false, "net_moment_μB_per_formula_unit": 1.0, "dimensions_of_bonding": 3, "is_polar": false, "nearest_neighbours_Å": {"Sc–F": 2.02, "K–F": 2.51, "Cs–F": 3.26}, "neighbours": {"Cs1": "12 F (6 at 3.26 and 6 at 3.46 Å) [CsF₁₂ cuboctahedron]", "Cs2": "12 F (6 at 3.28, 3 at 3.34 and 3 at 3.36 Å) [CsF₁₂ cuboctahedron]", "K": "6 F (3 at 2.51 and 3 at 2.54 Å) [KF₆ octahedron, angles 80 to 94°]", "Sc": "6 F at 2.02 Å [ScF₆ octahedron]", "F1": "2 K at 2.54 Å (180° apart) and 4 Cs (2 at 3.26 and 2 at 3.34 Å)", "F2": "1 Sc at 2.02 Å, 1 K at 2.51 Å and 4 Cs (2 at 3.28, 1 at 3.36 and 1 at 3.46 Å)"}, "shortest_distances_of_other_pairs_Å": {"Cs–K": 3.91}, "lowest_mixture_of_other_formulas": [{"formula": "Cs2KScF6", "space_group": "Fm-3m", "share_of_atoms": 0.667, "formation_energy_eV_per_atom": -3.595, "structure_is_from": "the Materials Project"}, {"formula": "CsF2", "space_group": "I4/mmm", "share_of_atoms": 0.2, "formation_energy_eV_per_atom": -2.049, "structure_is_from": "Alexandria"}, {"formula": "KF", "space_group": "Fm-3m", "share_of_atoms": 0.133, "formation_energy_eV_per_atom": -2.929, "structure_is_from": "the Materials Project"}], "energy_above_that_mixture_meV_per_atom": 61}, "structure": {"cell": {"a": 6.527, "c": 8.407}, "sites": [["Cs", "1a", 0, 0, 0], ["Cs", "2d", "1/3", "2/3", 0.3283], ["K", "2d", "1/3", "2/3", 0.7974], ["Sc", "1b", 0, 0, 0.5], ["F", "3e", 0.5, 0, 0], ["F", "6i", 0.1457, 0.8543, 0.6384]], "relaxed_in": "r²SCAN", "before_relaxation": {"source": "a calculated one from the Alexandria database", "space_group": "P-3m1", "cell": {"a": 6.683, "c": 8.453}, "sites": [["Cs", "1a", 0, 0, 0], ["Cs", "2d", "1/3", "2/3", 0.3134], ["K", "2d", "1/3", "2/3", 0.7979], ["Sc", "1b", 0, 0, 0.5], ["F", "3e", 0.5, 0, 0], ["F", "6i", 0.1438, 0.8562, 0.6396]]}}, "notes_on_the_results": {"notes": ["DFT reaches this structure both by itself and after a learned potential has taken the relaxation's first steps. No distortion of lower symmetry was looked for, except any that an order of spins or orbitals brings, so the crystal may be unstable against one.", "The magnetic order is undecided, since the lowest states are too close to rank with confidence.", "Its Fermi level lies less than 0.1 eV below a gap of about 7.4 eV, with 1 hole between them for every 15 atoms. The crystal's carriers and moments are those of holes in its anions' p bands. A functional without exact exchange spreads such holes too far, and so can a hybrid on the same symmetric structure. A real crystal would probably trap them, on single anions or in bonds between two, and not be a magnetic metal."]}, "run_times": {"relaxation_and_ground_state": ["The learned potential PET-MAD, first guess at the structure, which DFT may not use (15 atoms): 10 s on 4 vCPUs (AMD EPYC).", "r²SCAN single point, 4 runs (15 atoms): from 17 s (100 k-points, light settings) to 28 s (100 k-points, spin-polarised, light settings) on 4 vCPUs (Intel Xeon), summing to 86 s.", "r²SCAN single point, 8 runs (spin-polarised): from 7 s (15 atoms, 288 k-points) to 1.8 min (30 atoms, 72 k-points, light settings) on 16 vCPUs, summing to 4.8 min.", "r²SCAN relaxation, 2 runs (15 atoms, spin-polarised): 10 s (144 k-points, 6 steps) and 15 s (4×4×4 k-mesh, 5 steps) on 16 vCPUs.", "r²SCAN single point with band energies, 2 runs (15 atoms, 288 k-points, spin-polarised): 7 s (bands at 8 k-points) and 44 s (bands at 104 k-points) on 16 vCPUs.", "Together these used 1.7 vCPU-hours."]}}